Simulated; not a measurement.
{"formula": "BaAgCuS2", "space_group": "Cmme", "property": "band gap under pressure", "method": {"name": "r²SCAN, from cells of slightly less and more volume with the shape and atoms relaxed, at 0 K", "program": "dft", "known_error": "In our tests of r²SCAN on nine mostly stiff crystals without moments, the gap's dE/d ln V was on average 1.0 eV from the measured one and its dE/dP 7 meV per GPa, though a soft crystal's error per GPa can be many times that."}, "notes": ["The remaining notes are on the crystal's structure and ground state.", "r²SCAN puts Cu's and Ag's filled d levels too high, so such a compound's gap is typically 0.6 to 1.1 eV too narrow, and can close."], "values": {"gap_slope_with_pressure_meV_per_GPa": -48.3, "gap_slope_with_log_volume_eV": 2.58, "least_direct_gap_slope_with_log_volume_eV": 1.99, "hydrostatic_bulk_modulus_GPa": 53.5}, "structure": {"cell": {"a": 5.902, "b": 13.689, "c": 5.451}, "sites": [["Ag", "4a", 0.25, 0, 0], ["Ba", "4g", 0, 0.25, 0.2448], ["Cu", "4d", 0, 0, 0.5], ["S", "8m", 0, 0.1258, 0.741]], "relaxed_in": "r²SCAN", "starting_structure": "a calculated one from the Alexandria database"}, "ground_state": {"method": "r²SCAN", "program": "dft", "energy_above_hull_meV_per_atom": 37, "band_gap_eV": 1.39, "magnetic_order": "none"}, "notes_on_the_results": {"notes": ["With 2% less and more volume (steps of 0.02 in ln V), and the shape and atoms relaxed, the pressure changes by +1.13 and −1.01 GPa, which is a bulk modulus of 53.5 GPa. Each 1% of volume changes a by 0.58%, b by 0.21% and c by 0.21%.", "The r²SCAN gap changes by −53 meV when squeezed and by +50 meV when stretched, so dE/d ln V is 2.58 eV and dE/dP is −48.3 meV per GPa.", "The least direct gap changes by −40 meV when squeezed and by +39 meV when stretched, so its dE/d ln V is 1.99 eV and its dE/dP is −37.3 meV per GPa."]}, "run_times": {"this_property": ["r²SCAN relaxation in a fixed cell, 6 runs (10 atoms, 160 k-points): from 8 s (1 step) to 13 s (3 steps) on 16 vCPUs (AMD EPYC), summing to 60 s.", "r²SCAN single point with band energies, 3 runs (10 atoms, 48 k-points): from 15 s to 17 s (both of those: bands at 36 k-points) on 4 vCPUs (AMD EPYC), summing to 49 s.", "Together these used 19 vCPU-minutes."]}}